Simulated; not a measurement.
{"formula": "Cu2Co3O8", "space_group": "P-1", "property": "altermagnetism and spin splitting", "method": {"name": "r²SCAN+U (U = 3 eV on Cu and 2.3 eV on Co)", "program": "dft", "known_error": "Its classing of a given order agreed with a second analysis for all 137 antiferromagnets in our tests, so it is as sure as the calculated order and structure."}, "notes": ["The remaining notes are on the crystal's structure and ground state.", "In our tests on ten oxides and oxychlorides of divalent Cu, the gap in r²SCAN with a U missed measured ones by 0.4 eV on average, and was from 1.0 too narrow to 0.4 too wide.", "r²SCAN+U can choose the wrong magnetic order, or give one to a crystal that really has none.", "Where Cu is beyond divalent, the gap and the moments can be false: r²SCAN with a U gave both to LaCuO₃, whose films are paramagnetic metals (Wang et al., arXiv:2504.07369, 2025).", "With a U, an order of the d orbitals can distort a crystal far more than it really does."], "caution": "The crystal's structure or ground state is in some doubt; see the notes after the results.", "structure": {"cell": {"a": 4.845, "b": 5.215, "c": 5.531, "alpha": 107.65, "beta": 90.24, "gamma": 116.57}, "sites": [["Cu", "2i", 0.2174, 0.4427, 0.627], ["Co", "1a", 0, 0, 0], ["Co", "2i", 0.4745, 0.9677, 0.2455], ["O", "2i", 0.0508, 0.7611, 0.1638], ["O", "2i", 0.0832, 0.7761, 0.6941], ["O", "2i", 0.4463, 0.2243, 0.0743], ["O", "2i", 0.4825, 0.2495, 0.5532]], "relaxed_in": "r²SCAN+U (U = 3 eV on Cu and 2.3 eV on Co)", "starting_structure": "a calculated one from the Alexandria database"}, "values": {"is_altermagnet": false, "largest_spin_moment_within_a_sphere_μB": 0.88}, "ground_state": {"method": "r²SCAN+U", "program": "dft", "energy_above_hull_meV_per_atom": 116, "magnetic_order": "antiferromagnetic"}, "notes_on_the_results": {"notes": ["In the calculated order, spins are opposed in all of the Cu–Cu pairs at 2.89 Å and in all at 2.98 Å. The real crystal's pattern can be another.", "It isn't an altermagnet, since a translation takes one spin's atoms to the other's, which makes the two spins' bands the same at every k-point. None of the orders that were searched is one.", "The remaining notes are on the crystal's structure and ground state.", "The crystal's relaxation began in space group C2/m with 13 atoms in the primitive cell, and didn't keep that symmetry.", "Against the structure on which the magnetic orders were first compared, the lowest one's relaxation strains the crystal by up to 15.3% and shifts atoms by up to 0.52 Å."]}}